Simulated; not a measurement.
{"step": "NH3* → NH2* + H*", "covered_by": "F*, 8 in the cell, or 7.8 a nm²", "face": "Ir(111)", "about": "Part of a network of reactions for the thermal atomic layer deposition of Ir on itself. The slab was cut from the crystal at rev-vdW-DF2's lattice (a = 3.859 Å), and is 11.1 Å thick, with its lowest 67% of atoms held. In rev-vdW-DF2's tests of this slab with Cl, CO and an adatom, a finer k-mesh than the energies' moved an energy of adsorption by up to 0.02 eV (1.0%), a wider cell (where the site was the same) by 0.05 eV (2.3%), and more held layers by 0.06 eV (2.9%), where the percentages are of those energies' mean size.", "method": "Plane-wave PAW DFT in our DFT code. rev-vdW-DF2 made the structures and vibrations, from starts that learned potentials proposed, and r²SCAN+rVV10, optB88-vdW and RPBE are single points on those structures. optB88-vdW is close kin to rev-vdW-DF2, so their agreement shows little. RPBE has no dispersion, so it binds large fragments too weakly, to the slab and to each other. A star marks what is adsorbed. Energies are electronic, with no zero-point energy unless they say so. PET-MAD ran with D3 dispersion. The slab is Ir96, with its lowest 64 atoms held, in a cell of 1.03 nm² by 27.5 Å, with a dipole correction. Its k-mesh is 2×2 shifted for structures and 3×3 shifted for energies, which are extrapolated from a Gaussian smearing of 0.2 eV. Each energy had a search for lower electronic states. rev-vdW-DF2's also tested for a magnet, and the other methods have spin only where it found one. In a bond or a structure the slab's atoms are marked (s) and the layer's (l), and z is from the slab's highest atom under the layer alone. Atoms count as bonded within 1.22 times the sum of their covalent radii plus 0.1 Å, and hollows of different stacking aren't told apart. Wavenumbers are with the slab held still, so by the reduced mass the stretch of a bond to one of its atoms is too low, by up to about half where that atom is much the lighter. The layer is held still too, so the stretch of a heavy atom's bond to one of its light atoms can be several times too low. The layer's copies are spectators, and whatever the equation names is added to them. Every structure has that same count, which stay whole on the slab but are arranged anew, and its energy is taken against the layer alone, as its own search arranged it, which needn't be the lowest way. What is added can squeeze the spectators into the rest of a small cell, which can cost more than on a wide face at this coverage. Only a metal atom that is added, bare or in a complex, may bond to spectators, and not if one of its ligands is their like. Any other bond to one counts as another species, and so as another step. Whether such a layer would form, or last at a process's temperature, isn't tested here. Each reactant and product is at its lowest found, in a cell of its own with the whole layer.", "the_layer_alone_in_rev-vdW-DF2": {"copies_by_their_bonds": {"F to 1 Ir": 8}}, "search": "The learned potential PET-MAD began 18 scans and 40 guesses with the bonds half made, tried tops in 64 further arrangements of the spectators, and refined the lowest. DFT tried 3 of its lowest paths, and a lower one may exist. Moves between sites, of the spectators too, are taken to be faster than the step.", "known_errors": ["Against 15 barriers of small molecules on Ru, Rh, Ir and NiAl, derived from measurements (three are those of functionals that match molecular beams, one of them RPBE), the mean absolute error was 0.41 eV (46% of the mean size) in rev-vdW-DF2, 0.50 (55%) in r²SCAN+rVV10, 0.35 (39%) in optB88-vdW and 0.16 (18%) in RPBE. On average rev-vdW-DF2 put the 7 from the gas 0.56 eV (77%) too low, the 5 splittings on the surface 0.29 eV (31%) too low and the 3 recombinations 0.28 eV (22%) too high. In rev-vdW-DF2, 29 differences between them of over 0.2 eV (0.87 on average) were 58% off, and 86% had the right sign. So rev-vdW-DF2 missed our pass mark (0.2 eV and 25%, with differences under 50% off and 85% right in sign). RPBE met it. Trends between faces are barely tested. No measured case had a halogen, a precursor or a large ligand, or was on Mo or a silicide.", "That check is of clean faces. Among spectators only two values were checked, water's binding among O on Ru and CO's barrier to burning among O on Rh (with 0.44 of a layer, against the measured 0.5), and the mean absolute error was 0.18 eV (20% of the mean size) in rev-vdW-DF2, 0.33 (37%) in r²SCAN+rVV10, 0.18 (21%) in optB88-vdW and 0.27 (30%) in RPBE. These are too few for a pass.", "A lower arrangement may exist. A fragment that is no step's reactant has seldom had such a start.", "Of 161 random states and tops on covered faces, a search twice as long from another seed found one lower by over 0.1 eV for 29 (18%), by 1.12 eV at most, and only a higher one for 25. It found one for 1 of the 2 that had none.", "In 14 random cases with no spin in the narrower cells, VASP's r²SCAN+rVV10 gave the saddles' heights over their two ends within 0.008 eV of this program's on average (1.0% of their mean size), and 0.04 eV at worst."], "outcome": "The top is a saddle that was converged on DFT's forces, with a negative curvature along its mode. DFT relaxations from its two sides gave the structures before and after it. Those could stop at 0.05 eV/Å, so either may be a shelf and no true minimum.", "top_above_the_reactants_eV": {"covered": {"rev-vdW-DF2": 2.12, "r²SCAN+rVV10": 2.28, "optB88-vdW": 2.16, "RPBE": 2.16, "range": "0.16 eV, 7% of their mean size (0.16 eV without RPBE)"}, "clean": {"rev-vdW-DF2": 1.32, "r²SCAN+rVV10": 1.41, "optB88-vdW": 1.33, "RPBE": 1.38}}, "top_above_the_free_molecule_eV": {"covered": {"rev-vdW-DF2": -0.6, "r²SCAN+rVV10": -0.73, "optB88-vdW": -0.57, "RPBE": 0.18, "range": "0.91 eV, 175% of their mean size (0.16 eV without RPBE)", "signs": "differ, but only by RPBE's"}, "clean": {"rev-vdW-DF2": 0.01, "r²SCAN+rVV10": -0.07, "optB88-vdW": 0.05, "RPBE": 0.64}}, "top_above_the_products_eV": {"covered": {"rev-vdW-DF2": 0.92, "r²SCAN+rVV10": 1.04, "optB88-vdW": 0.9, "RPBE": 0.87, "range": "0.17 eV, 18% of their mean size (0.14 eV without RPBE)"}, "clean": {"rev-vdW-DF2": 1.02, "r²SCAN+rVV10": 1.16, "optB88-vdW": 1.0, "RPBE": 0.94}}, "reaction_energy_eV": {"covered": {"rev-vdW-DF2": 1.2, "r²SCAN+rVV10": 1.25, "optB88-vdW": 1.26, "RPBE": 1.29, "range": "0.09 eV, 7% of their mean size (0.06 eV without RPBE)", "signs": "agree"}, "clean": {"rev-vdW-DF2": 0.3, "r²SCAN+rVV10": 0.25, "optB88-vdW": 0.33, "RPBE": 0.44}}, "rise_of_the_top_from_the_clean_face_eV": {"rev-vdW-DF2": -0.62, "r²SCAN+rVV10": -0.66, "optB88-vdW": -0.62, "RPBE": -0.46, "range": "0.20 eV, 34% of their mean size (0.04 eV without RPBE)", "signs": "agree"}, "rates": {"about": "By transition-state theory, at kT/h over the highest in free energy of the top and the two sides, with no tunnelling, diffusion or count of equivalent paths. Where two fragments meet, a constant is per site, and is to be multiplied by both coverages. The adsorbate's atoms vibrate harmonically on a rigid slab, with imaginary modes and those under 50 cm⁻¹ raised to that, which understates the entropy of what is loosely bound. They leave out the layer's own vibrations and the entropy of its arrangements.", "°C": [200, 300, 400], "forward": {"rev-vdW-DF2_zero_point_change_to_the_top_eV": -0.26, "rev-vdW-DF2_prefactor_over_the_top_at_300_°C_per_s": "1.2e+13", "log10_rate_constant_per_s": {"rev-vdW-DF2": [-6.9, -3.3, -0.8], "r²SCAN+rVV10": [-8.6, -4.8, -2.0], "optB88-vdW": [-7.3, -3.7, -1.1], "RPBE": [-7.3, -3.7, -1.1], "range": [1.7, 1.5, 1.2], "range_without_RPBE": [1.7, 1.5, 1.2]}}, "backward": {"rev-vdW-DF2_zero_point_change_to_the_top_eV": -0.11, "rev-vdW-DF2_prefactor_over_the_top_at_300_°C_per_s": "1.6e+13", "log10_rate_constant_per_s": {"rev-vdW-DF2": [4.5, 6.1, 7.2], "r²SCAN+rVV10": [3.2, 5.1, 6.3], "optB88-vdW": [4.7, 6.3, 7.4], "RPBE": [5.0, 6.5, 7.6], "range": [1.8, 1.4, 1.3], "range_without_RPBE": [1.5, 1.2, 1.1]}}, "from_the_gas": {"about": "Of an ideal gas that is trapped at every collision, and then either leaves or takes this step, on 15 sites a nm². It assumes a free way to where the path begins, which may be a ready hole in the layer, so the real chance may be orders of magnitude lower.", "collisions_per_site_and_s_at_10_Pa": [20000.0, 18000.0, 16000.0], "log10_chance_per_collision_if_the_way_in_is_free": {"rev-vdW-DF2": [0.0, 0.0, 0.0], "r²SCAN+rVV10": [0.0, 0.0, 0.0], "optB88-vdW": [0.0, 0.0, 0.0], "RPBE": [-4.4, -4.2, -4.0], "range": [4.4, 4.2, 4.0], "range_without_RPBE": [0.0, 0.0, 0.0]}}}, "in_rev-vdW-DF2": {"apart": {"NH3*": "N to 1 Ir", "H*": "H to 1 Ir", "NH2*": "N to 2 Ir"}, "along_the_path": {"before": {"eV_against_the_top_on_the_structures_mesh": -1.9, "parting_N1–H3_Å": 1.02, "bonded": "N to 1 Ir"}, "top": {"eV_against_the_top_on_the_structures_mesh": 0.0, "parting_N1–H3_Å": 1.66, "bonded": "N to 1 Ir; H to 1 Ir"}, "after": {"eV_against_the_top_on_the_structures_mesh": -0.45, "parting_N1–H3_Å": 2.88, "bonded": "N to 1 Ir; H to 1 Ir"}}, "at_the_top": {"bonds_to_the_slab_Å": {"N1–Ir(s)": [1.96], "H3–Ir(s)": [1.72]}, "own_bonds_Å": {"N1–H2": 1.03, "N1–H4": 1.03}, "bader_charge_e": 0.13, "bader_charges_e": {"N1": -0.92, "H2": 0.46, "H3": 0.12, "H4": 0.47}, "work_function_eV": {"the_layer_alone": 7.64, "with_it": 7.16}, "wavenumbers_cm-1": "974i 234 279 392 581 679 750 867 1253 1429 3239 3381", "to_the_nearest_spectators_Å": ["H2–F(l) 1.98", "H4–F(l) 1.98", "H4–F(l) 2.34"], "structure_Å": "N1 0.00 0.00 1.95; H2 0.37 0.81 2.46; H3 -1.61 0.10 1.52; H4 0.01 -0.90 2.45; Ir(s) 0.31 -0.04 0.01; Ir(s) -2.42 -0.04 0.02; F(l) 1.53 2.33 1.94; F(l) -1.10 -2.45 1.92; F(l) 1.70 -2.42 1.91"}}, "doubts": ["The barrier to getting through the layer from the gas has no estimate here, and may be what limits this step."], "run_times": ["a search for a fragment's layers with the learned potential PET-MAD (118 atoms): 2,085 s on 16 vCPUs (AMD EPYC).", "anneals by molecular dynamics, and relaxations with a learned potential, and not DFT (104 atoms): 139 s on one shared H100.", "relaxations with a learned potential, and not DFT (104 atoms): 1 s on one shared H100.", "rev-vdW-DF2 relaxation of a slab in our DFT code, 4 runs (104 atoms): 63 to 92 s each on 16 vCPUs (AMD EPYC).", "rev-vdW-DF2 single point on a slab in our DFT code, with a search for lower electronic states, 3 runs (104 to 108 atoms): 214 to 532 s each on 16 vCPUs (AMD EPYC, Intel Xeon).", "a search for a fragment's poses with the learned potential PET-MAD (100 atoms): 77 s on 16 vCPUs (AMD EPYC).", "a search for a step's saddles with the learned potential PET-MAD, 2 runs (100 to 108 atoms): 969 to 1,398 s each on 16 vCPUs (AMD EPYC, Intel Xeon).", "a search for a fragment's poses among spectators with the learned potential PET-MAD (108 atoms): 280 s on 16 vCPUs (Intel Xeon).", "rev-vdW-DF2 search for a saddle and its ends in our DFT code, with the learned potential PET-MAD choosing the steps (108 atoms): 3,690 s on 16 vCPUs (Intel Xeon).", "r²SCAN+rVV10 single point on a slab in our DFT code, with a search for lower electronic states, 2 runs (104 to 108 atoms): 203 to 295 s each on 16 vCPUs (AMD EPYC).", "optB88-vdW single point on a slab in our DFT code, with a search for lower electronic states, 2 runs (104 to 108 atoms): 80 to 100 s each on 16 vCPUs (AMD EPYC, Intel Xeon).", "RPBE single point on a slab in our DFT code, with a search for lower electronic states, 2 runs (104 to 108 atoms): 52 to 64 s each on 16 vCPUs (AMD EPYC).", "rev-vdW-DF2 force constants of an adsorbate by finite differences in our DFT code (108 atoms): 615 s on 16 vCPUs (AMD EPYC)."]}